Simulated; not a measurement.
{"formula": "Pd6Au5Sn", "space_group": "Immm", "property": "Mössbauer parameters", "of": {"nucleus": "197Au"}, "method": {"name": "r²SCAN", "program": "dft", "known_error": "Those of linear gold(I) were 11 to 38% too small, and those of square-planar gold(III) up to 1.9 mm/s off, most of all where the measured one is near zero."}, "notes": ["Spin–orbit coupling is left out, which can move the gradients at and beside Au and Sn. In our tests it moved some heavy elements' by next to nothing, and Bi's in Bi₂Se₃ by over half."], "caution": "Some of these results are doubtful; see the notes after them.", "structure": {"cell": {"a": 4.285, "b": 7.219, "c": 12.727}, "sites": [["Pd", "4g", 0, 0.2649, 0], ["Pd", "8l", 0, 0.2422, 0.3378], ["Au", "2b", 0, 0.5, 0.5], ["Au", "4i", 0, 0, 0.163], ["Au", "4j", 0.5, 0, 0.3225], ["Sn", "2c", 0.5, 0.5, 0]], "relaxed_in": "r²SCAN", "starting_structure": "a calculated one from the Alexandria database"}, "values": {"sites": {"Au1": {"isomer_shift_mm_per_s": null, "quadrupole_splitting_mm_per_s": -0.41, "Vzz_1e21_V_per_m2": -3.85, "asymmetry": 0.22, "Vzz_axis": "along c"}, "Au2": {"isomer_shift_mm_per_s": null, "quadrupole_splitting_mm_per_s": 0.15, "Vzz_1e21_V_per_m2": 1.38, "asymmetry": 0.21, "Vzz_axis": "along b"}, "Au3": {"isomer_shift_mm_per_s": null, "quadrupole_splitting_mm_per_s": 0.41, "Vzz_1e21_V_per_m2": 3.88, "asymmetry": 0.05, "Vzz_axis": "along c"}}}, "ground_state": {"method": "r²SCAN", "program": "dft", "energy_above_hull_meV_per_atom": 5, "magnetic_order": "none"}, "notes_on_the_results": {"notes": ["The parameters are for atoms at rest. Velocities are for the γ ray of 77.3 keV. The splitting has the sign of eQVzz, for the ground level's tabulated quadrupole moment Q of +547 mb (Stone, IAEA, INDC(NDS)-0833, 2021). A site's number counts its element's sites in the structure's order.", "At Au1 the isomer shift comes out as +0.31 mm/s.", "At Au1, a coarser mesh of k-points changes the quadrupole splitting by 0.04 mm/s.", "At Au2 the isomer shift comes out as +0.41 mm/s.", "At Au2, a coarser mesh of k-points changes the quadrupole splitting by 0.02 mm/s.", "At Au3 the isomer shift comes out as +0.77 mm/s.", "By Löwdin's projections in the DFT code, Au1's d orbitals hold 9.75 electrons, and dxy + dx²−y² − (dxz + dyz)/2 − dz² is 0.00, with z along the axis of Vzz; Au2's d orbitals hold 9.75 electrons, and dxy + dx²−y² − (dxz + dyz)/2 − dz² is 0.00, with z along the axis of Vzz; Au3's d orbitals hold 9.73 electrons, and dxy + dx²−y² − (dxz + dyz)/2 − dz² is +0.01, with z along the axis of Vzz. These counts move charge from anions to cations, so they compare only between sites with like neighbours, and to about 0.03 electron. A positive imbalance makes Vzz more positive, but uneven p orbitals, which aren't counted, often outweigh it.", "The isomer shift is against a source in Pt, from the density at the nucleus by a straight line that is fitted to the measured shifts of 12 sites. It misses those by nearly a fifth of their range, so the shift isn't given as a value."]}, "run_times": {"this_property": ["r²SCAN single point with electric field gradients (12 atoms, 960 k-points): 74 s on 4 vCPUs (Intel Xeon).", "r²SCAN single point with electric field gradients on a coarser k-mesh as a check (12 atoms, 480 k-points): 30 s on 4 vCPUs (Intel Xeon).", "r²SCAN single point (12 atoms, 480 k-points): 20 s on 16 vCPUs (Intel Xeon).", "Together these used 12 vCPU-minutes."]}}